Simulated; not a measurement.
{"fragment": "CCCHCHCHCHCO", "formula": "C7H4O", "face": "Cu(111)", "about": "Part of a network of reactions for the thermal atomic layer deposition of Cu on itself. The slab was cut from the crystal at rev-vdW-DF2's lattice (a = 3.608 Å), and is 6.2 Å thick, with its lowest 50% of atoms held. In rev-vdW-DF2's tests of this slab with Cl, CO and an adatom, a finer k-mesh than the energies' moved an energy of adsorption by up to 0.02 eV (1.4%), a wider cell (where the site was the same) by 0.03 eV (2.2%), and more held layers by 0.04 eV (3.0%), where the percentages are of those energies' mean size.", "method": "Plane-wave PAW DFT. rev-vdW-DF2 made the structures and vibrations, from starts that learned potentials proposed, and r²SCAN+rVV10, optB88-vdW and RPBE are single points on those structures. optB88-vdW is close kin to rev-vdW-DF2, so their agreement shows little, and RPBE has no dispersion, so it binds large fragments too weakly. A star marks what is adsorbed. Each fragment is alone in its cell on a clean face, where a film that grows is crowded and rough. Energies are electronic, with no zero-point energy unless they say so. The slab is Cu64, with its lowest 32 atoms held, in a cell of 0.90 nm² by 25 Å, with a dipole correction. Its k-mesh is 2×2 shifted for structures and 4×4 shifted for energies, which are extrapolated from a Gaussian smearing of 0.2 eV. Each energy had a search for lower electronic states. rev-vdW-DF2's also tested for a magnet, and the other methods have spin only where it found one. Free molecules and solids were relaxed in rev-vdW-DF2 too, in cells and meshes of their own, and each method has one cutoff for them and the slab. Atoms count as bonded within 1.22 times the sum of their covalent radii plus 0.1 Å, and hollows of different stacking aren't told apart. Wavenumbers are with the slab held still, so by the reduced mass the stretch of a bond to one of its atoms is too low, by up to about half where that atom is much the lighter.", "search": "The learned potential PET-MAD relaxed 112 starts, which were made by docking it at random sites. It then tried 96 changes to the lowest. Another learned potential relaxed 144 more starts. DFT relaxed 5 of the proposed structures.", "known_errors": ["Against 9 binding energies of H, O and small molecules on Ru, Rh and Ir, derived from measurements, the mean absolute error was 0.33 eV (29% of the mean size) in rev-vdW-DF2, 0.49 (43%) in r²SCAN+rVV10, 0.33 (29%) in optB88-vdW and 0.29 (25%) in RPBE. In rev-vdW-DF2, all of them were too strong. RPBE's error is mostly that of NH₃ and two alkanes, which it binds too weakly or not at all. In rev-vdW-DF2, 7 differences between them of over 0.2 eV (0.61 on average) were 25% off, and 100% had the right sign. So rev-vdW-DF2 missed our pass mark (0.2 eV and 25%, with differences under 50% off and 85% right in sign). Trends between faces are barely tested. No measured case had a halogen, a precursor or a large ligand, or was on Mo or a compound.", "A random 75 early fragments were searched again, about three times as hard and from another seed. In rev-vdW-DF2 that found a state over 0.1 eV lower (3% of a mean formation energy) in 6 of them, by at most 0.8 eV. The larger ones among them had had about 50 to 65 starts on PET-MAD, where later ones have 112."], "first_starts_that_became_something_else_on_PET-MAD": {"cyclo[C(C)C(O)CHCHCHCH]*": 4, "cyclo[C(O)CCCHCHCHCH]*": 3, "cyclo[CCCHCHCHCH]* + CO*": 2, "cyclo[CCCH(CHCO)CHCH]*": 2, "others": 1}, "formation_energy_eV": {"reaction": "7 CH4(g) + H2O(g) → CCCHCHCHCHCO* + 13 H2(g)", "rev-vdW-DF2": 10.72, "r²SCAN+rVV10": 11.58, "optB88-vdW": 10.49, "RPBE": 12.77, "range": "2.28 eV, 20% of their mean size (1.09 eV without RPBE)", "signs": "agree"}, "in_rev-vdW-DF2": {"bonded": "C to 3 Cu; C to 1 Cu; O to 1 Cu", "bonds_to_the_slab_Å": {"C1–Cu(s)": [1.98, 2.04, 2.05], "C11–Cu(s)": [1.96], "O12–Cu(s)": [2.1]}, "own_bonds_Å": {"C1–C2": 1.26, "C2–C3": 1.38, "C3–C5": 1.39, "C5–C7": 1.41, "C7–C9": 1.37, "C9–C11": 1.44, "C11–O12": 1.27}, "bader_charge_e": -0.9, "bader_charges_e": {"C1": -0.31, "C2": -0.31, "C3": 0.06, "C5": 0.01, "C7": -0.02, "C9": -0.02, "C11": 0.61, "O12": -1.08}, "work_function_eV": {"clean": 5.02, "with_it": 4.21}, "d_band_centre_of_the_bonded_atoms_when_clean_eV": -2.44, "largest_move_of_a_slab_atom_Å": 0.11, "wavenumbers_cm-1": "40 75 98 143 179 191 232 240 263 287 315 363 411 467 500 562 702 743 822 893 936 964 1052 1128 1179 1221 1245 1367 1385 1473 1539 1888 2895 3025 3034 3072", "poses_and_their_eV_above_it_on_the_structures_mesh": [["C to 3 Cu; C to 1 Cu; O to 1 Cu", 0.0], ["C to 3 Cu; C to 1 Cu; O to 1 Cu", 0.02], ["C to 3 Cu; C to 1 Cu; O to 1 Cu", 0.08], ["C to 3 Cu; C to 1 Cu; C to 2 Cu; O to 1 Cu", 0.34]], "structure_Å": "C1 0.00 0.00 1.41; C2 -0.19 0.52 2.54; C3 -0.38 1.12 3.78; H4 -0.16 0.49 4.66; C5 -0.82 2.41 4.00; H6 -0.94 2.74 5.04; C7 -1.09 3.33 2.96; H8 -0.93 2.96 1.94; C9 -1.53 4.63 3.07; H10 -1.73 5.08 4.05; C11 -1.74 5.47 1.92; O12 -2.23 6.64 2.05; Cu(s) 1.33 0.75 0.06; Cu(s) -0.01 -1.48 0.10; Cu(s) -1.32 0.76 0.04; Cu(s) -1.24 5.08 0.06; Cu(s) -2.50 7.37 0.10"}, "run_times": ["a search for a fragment's poses with the learned potential PET-MAD (76 atoms): 762 s on 16 vCPUs (AMD EPYC).", "relaxations with a learned potential, and not DFT (76 atoms): 22 s on one shared H100.", "rev-vdW-DF2 relaxation of a slab, 6 runs (64 to 76 atoms): 33 to 319 s each on 16 vCPUs (AMD EPYC, Intel Xeon).", "rev-vdW-DF2 single point on a slab, with a search for lower electronic states, 3 runs (64 to 76 atoms): 22 to 717 s each on 16 vCPUs (AMD EPYC, Intel Xeon).", "r²SCAN+rVV10 single point on a slab, with a search for lower electronic states, 2 runs (64 to 76 atoms): 210 to 427 s each on 16 vCPUs (AMD EPYC, Intel Xeon).", "optB88-vdW single point on a slab, with a search for lower electronic states, 2 runs (64 to 76 atoms): 59 to 73 s each on 16 vCPUs (AMD EPYC, Intel Xeon).", "RPBE single point on a slab, with a search for lower electronic states, 2 runs (64 to 76 atoms): 50 to 199 s each on 16 vCPUs (AMD EPYC, Intel Xeon).", "rev-vdW-DF2 force constants of an adsorbate by finite differences in the DFT code, 2 runs (76 atoms): 505 to 1,385 s each on 16 vCPUs (AMD EPYC, Intel Xeon)."]}